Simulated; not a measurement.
{"formula": "CoIrF6", "space_group": "R-3", "property": "refractive index and optical absorption", "method": {"name": "r²SCAN+U by independent particles, moved to HSE06's gap, without excitons, local fields, phonons or spin–orbit coupling", "program": "dft", "known_error": "We have no test on magnets, and in our tests on 54 other crystals with direct gaps over 1.2 eV, it missed the refractive index measured below the gap by 3% on average."}, "notes": ["Spin–orbit coupling, which is left out, may change the gap and this spectrum.", "HSE06 can hold up moments and open a false gap in a compound that is really a metal, as many with one d electron or a mixed valence are.", "The onsets share the error of HSE06's gap. In our tests on 44 magnetic insulators of 3d metals, HSE06 missed the measured gap, mostly an edge of absorption, by 0.7 eV on average, and was usually too wide.", "The remaining notes are on the crystal's structure and ground state.", "With spin–orbit coupling a gap in r²SCAN+U is usually too narrow, so it needn't be nearer the real one than the gap without.", "The magnetic orders were compared without spin–orbit coupling, which is strong on Ir, and can change which is lowest.", "r²SCAN+U can choose the wrong magnetic order, or give one to a crystal that really has none."], "caution": "Some of these results are doubtful; see the notes after them.", "values": {"refractive_index_at_long_wavelengths": 1.79, "electronic_permittivity": 3.19, "refractive_index_at_589_nm": 2.03, "refractive_index_at_589_nm_by_polarisation": {"across c": 1.99, "along c": 2.1}, "birefringence_at_long_wavelengths": 0.119, "birefringence_at_589_nm": 0.178, "abbe_number": null, "onset_of_direct_absorption_at_1_per_μm_eV": 2.0, "onset_above_band_gap_eV": 0.08, "onset_of_direct_absorption_at_10_per_μm_eV": 2.33, "direct_absorption_at_589_nm_per_μm": 9.1, "efficiency_of_an_ideal_solar_cell_0.5_μm_thick_by_direct_absorption_percent": 17.5}, "structure": {"cell": {"a": 5.02, "c": 13.694}, "sites": [["Co", "3a", 0, 0, 0], ["Ir", "3b", 0, 0, 0.5], ["F", "18f", -0.0098, 0.3477, 0.7512]], "relaxed_in": "r²SCAN+U (U = 2.3 eV on Co)", "starting_structure": "a calculated one from the Open Quantum Materials Database"}, "ground_state": {"method": "r²SCAN+U", "program": "dft", "energy_above_hull_meV_per_atom": 0, "magnetic_order": "antiferromagnetic"}, "notes_on_the_results": {"notes": ["Every transition is moved up by 1.45 eV, which makes the least direct gap 2.00 eV, as in HSE06. The band gap in HSE06 is 1.92 eV, and without phonons nothing is absorbed between the two.", "The transition across r²SCAN+U's least direct gap is forbidden or nearly so: its Kane energy 2|p|²/m is under 0.01 eV. No transition at that point up to 3.0 eV higher has a mean Kane energy of 1 eV.", "The polarisations' onsets lie close together: their spread, from where one reaches 1 per μm to where all do, is 0.05 eV.", "Up to 9 eV, the mean ε₂, smoothed, has 8 peaks, of which the lowest in energy and the most prominent are 1.1 at 2.3 eV, 1.2 at 2.8 eV, 2.4 at 5.8 eV and 2.5 at 8.7 eV.", "Light of 589 nm lies above the direct gap, so the index there is the real part of a complex one, which we haven't tested and which can change fast with the wavelength. The mean index doesn't rise from 656 nm to 486, where it is 1.95 and 1.70, so it has no Abbe number.", "Sunlight (AM1.5G) offers 16.4 mA/cm² above the band gap of 1.92 eV, of which a film 500 nm thick on a mirror, with no reflection at its front, absorbs 11.8 by direct transitions. With only the radiative loss of a perfect absorber with that gap, a film's efficiency would be 17.5%. That is as uncertain as the absorption near the edge.", "The shift exceeds the gap that it corrects, so the strength of the absorption near the edge is uncertain. Where that absorption is strong, the index is uncertain too, even at long wavelengths. In a magnet one shift for all transitions is crude, and those within an ion's own shell, which colour many such crystals, are missing. Its magnetic order, with its orbitals, has less symmetry than the given structure, and so adds to any difference between polarisations. Domains, or warmth, would average that part out. If p, d or f levels of Ir form a band edge, spin–orbit coupling mixes them, which can brighten a weak or forbidden transition, though not one that parity forbids.", "The order of its spins splits polarisations that the given structure makes alike, so the spread of the onsets is unsure, and the birefringence may owe something to that order.", "The remaining notes are on the crystal's structure and ground state.", "In its magnetic order, a distortion strains the crystal by up to 1.2% and shifts atoms by up to 0.03 Å, which is averaged out in the structure that is given.", "The crystal has moments on Ir, which has no U, and in our tests on such compounds the gap in r²SCAN+U was typically a third of HSE06's."]}, "run_times": {"this_property": ["HSE06 single point with band energies (16 atoms, 40 k-points, bands at 7 k-points, spin-polarised): 64 s on 16 vCPUs (AMD EPYC).", "r²SCAN+U single point with independent-particle optics, 2 runs (16 atoms, 216 k-points, spin-polarised): 85 s (1 k-point for the optics, 41 empty bands) and 29 min (65 empty bands) on 16 vCPUs (AMD EPYC).", "Together these used 8.5 vCPU-hours."]}}